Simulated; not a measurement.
{"formula": "ZnSb", "space_group": "Pbca", "property": "point defect", "of": {"defect": "C on Sb's site"}, "method": {"name": "HSE06 supercell at one k-point, with the atoms held where r²SCAN left them after a search in PBEsol, and corrected for its size", "program": "VASP 6.6.1, with our DFT code for the band gap and the permittivities, and pydefect 0.10.1 for the correction", "known_error": "Only two deep acceptors' levels were checked, which were 0.06 and 0.13 eV deeper than measured."}, "notes": ["Charges from +1 to −1 were calculated, in a supercell of 48 atoms whose images lie 9.9 Å apart. There, at one mean-value k-point, away from Γ, VASP relaxed eight defect structures with PBEsol, and then, with r²SCAN, the best at each charge that the defect held. A relaxation stops, often at its first step in the second functional, once it is predicted to gain under 4 meV more in the first or 8 meV in the second, and that gain is counted. One that runs out of steps may have up to 50 meV left. The size correction (after Kumagai and Oba) uses a static permittivity of 24 to 30 by axis.", "Only the nearest neighbours are listed, so longer bonds may be left out.", "A shallow level's depth isn't the hybrid's own, since the model takes its mass and permittivity from the study in r²SCAN."], "caution": "Some of these results are doubtful; see the notes after them.", "values": {"host_band_gap_eV": 0.62, "stable_charges": [0, -1], "transition_levels": [{"charges": "0/-1", "above_valence_band_eV": 0.0, "below_conduction_band_eV": 0.62, "kind": "shallow acceptor"}]}, "structure": {"cell": {"a": 6.218, "b": 7.732, "c": 8.136}, "sites": [["Zn", "8c", 0.0366, 0.1041, 0.1267], ["Sb", "8c", 0.1416, 0.5832, 0.8913]], "relaxed_in": "r²SCAN", "starting_structure": "a measured one from the Crystallography Open Database"}, "ground_state": {"method": "r²SCAN", "program": "our DFT code", "energy_above_hull_meV_per_atom": 1, "magnetic_order": "none"}, "notes_on_the_results": {"notes": ["VASP then ran HSE06 on two of the defect's structures and on the perfect cell, with the atoms held. Those are the states that were stable in r²SCAN or might become so, and the hybrid hasn't tested any other charge. The valence-band top is the perfect cell's highest level, moved by r²SCAN's step from its k-point to the true top, and the gap of 0.6 eV is HSE06's by our DFT code. These values leave out spin–orbit coupling, which narrows the ground state's gap by 0.02 eV.", "As the Fermi level rises through the gap, the defect's charge goes from 0 to −1. (0/−1) is shallow: no deeper state of its hole was found, and a hydrogen-like model with a calculated band mass of 0.21 free-electron masses binds it by under 0.01 eV. No positive state was found to be stable in the gap.", "Counting from the valence-band top, the study from r²SCAN's energies, in the same gap, has (0/−1) shallow, under 0.01 eV from the valence-band top by a hydrogen-like model.", "At a charge of −1, it has 4 Zn at 2.08 to 2.25 Å and 1 Sb at 2.26 Å, where Sb had 4 Zn at 2.66 to 2.85 Å and 1 Sb at 2.81 Å, and lies 0.3 Å off the site, and 3 Zn atoms have moved 0.6 to 0.8 Å towards the defect's site.", "In HSE06 some of the charge is in a band at a charge of 0, so that state is left out.", "These further numbers aren't settled. A state at a charge of 0 isn't counted, since some of the charge is in a band. If it is counted, then by HSE06's own states, at 0 and −1, (0/−1) lies 0.04 eV inside the valence band. The energy of so spread a hole depends on the cell. At its one k-point, the perfect crystal's highest filled level lies 0.23 eV below the valence-band top, and the hole gains up to 0.11 eV by exchange with itself.", "Another form of this crystal is 2 meV per atom lower, so this one may be unstable to a distortion that this supercell can't hold.", "The remaining notes are on the crystal's structure and ground state.", "In r²SCAN, a gap as narrow as this crystal's is often half the real one, or less."]}, "run_times": {"this_property": ["Our DFT code, r²SCAN single point (16 atoms, 24 k-points): 13 s on 4 vCPUs (AMD EPYC).", "Our DFT code, HSE06 single point with band energies (16 atoms, 54 k-points, bands at 8 k-points): 8.9 min on 16 vCPUs (AMD EPYC).", "Our DFT code, r²SCAN single point with band energies (16 atoms, 54 k-points, bands at 4 k-points): 18 s on 4 vCPUs (AMD EPYC).", "Our DFT code, r²SCAN DFPT Γ-point phonons, permittivity and Born charges with their ground state (16 atoms, 96 k-points, 8×8×8 k-mesh for the density and further k-points of its own for the field's response): 6.2 min on 16 vCPUs (AMD EPYC).", "pydefect, finite-size charge corrections, 8 runs: 2 to 3 s each on 4 vCPUs, summing to 20 s.", "Its runs, timed or not, include those on the perfect crystal, and the semilocal search for the defect's structures."]}}